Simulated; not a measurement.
{"formula": "PdBi", "space_group": "P2_1/c", "property": "plasma frequency and Fermi velocity", "method": {"name": "r²SCAN", "program": "The DFT code and BoltzTraP2 26.3.1", "known_error": "In our tests on 28 metals, its plasma frequencies missed the measured ones by 13% in the median and were mostly too high, most of all in the magnets Fe and FeSn, at 1.7 and 2.6 times the measured."}, "notes": ["BoltzTraP2 interpolated the bands from 3660 irreducible k-points. The sums over the Fermi surface are at 300 K, without spin–orbit coupling. The plasma frequency is Drude's, unscreened. All electrons are taken to have one mean free path λ, which isn't calculated. Correlations that make electrons heavier are left out.", "The remaining notes are on the crystal's structure and ground state.", "A real form can lie above another if it is made at high pressure or temperature. DFT can also misrank two forms, as r²SCAN puts rutile above anatase, and hcp Co above bcc."], "values": {"plasma_frequency_eV": 4.86, "rms_fermi_velocity_1e5_m_per_s": 6.65, "resistivity_times_mean_free_path_1e-16_ohm_m2": 14.7, "lowest_plasma_frequency_eV": 4.76, "highest_plasma_frequency_eV": 4.95, "resistivity_times_mean_free_path_along_best_axis_1e-16_ohm_m2": 14.1, "resistivity_times_mean_free_path_along_worst_axis_1e-16_ohm_m2": 15.3}, "structure": {"cell": {"a": 5.65, "b": 10.792, "c": 5.708, "beta": 100.09}, "sites": [["Pd", "4e", 0.1, 0.0813, 0.34], ["Pd", "4e", 0.3306, 0.5902, 0.5667], ["Bi", "4e", 0.1483, 0.1424, 0.8555], ["Bi", "4e", 0.3816, 0.6393, 0.0877]], "relaxed_in": "r²SCAN", "starting_structure": "a calculated one from the Materials Project"}, "ground_state": {"method": "r²SCAN", "program": "dft", "energy_above_hull_meV_per_atom": 37, "magnetic_order": "none"}, "notes_on_the_results": {"notes": ["The plasma frequency is 4.95 eV at 14° from c, 4.88 along b and 4.76 at 14° from the normal to the bc plane, with a root mean square of 4.86. On their own k-mesh, these sums have 0.44 states per eV and atom at the Fermi level.", "The resistivity times λ is 14.1 × 10⁻¹⁶ Ω m² at 13° from [101], 14.7 at 14° from [10−1] and 15.3 along b, with a harmonic mean of 14.7.", "The remaining notes are on the crystal's structure and ground state.", "The crystal's relaxation began in space group P2_1 with 16 atoms in the primitive cell, and ended within 0.03 Å of the higher symmetry of space group P2_1/c.", "The crystal lies 37 meV per atom above another structure of this formula, a measured one (COD 9004224) in space group P6_3/mmc."]}, "run_times": {"this_property": ["r²SCAN single point with band energies, 14 runs (16 atoms, 144 k-points): from 46 s (bands at 74 k-points) to 3.2 min (bands at 732 k-points) on 16 vCPUs (AMD EPYC), summing to 31 min.", "BoltzTraP2, band interpolation and Boltzmann transport, 4 runs (16 atoms, 8 bands): from 6 s (74 irreducible k-points) to 15 s (1,355 irreducible k-points) on 4 vCPUs (AMD EPYC), summing to 36 s.", "BoltzTraP2, band interpolation and Boltzmann transport (16 atoms, 8 bands, 3,660 irreducible k-points): 33 s on 32 vCPUs (Intel Xeon).", "Together these used 8.6 vCPU-hours."]}}